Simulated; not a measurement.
{"formula": "Ba2LaTi3O9", "space_group": "Cmmm", "property": "electric field gradients and quadrupole couplings", "method": {"name": "r²SCAN+U (U = 1.4 eV on Ti)", "program": "dft", "known_error": "In our tests on 74 crystals, none a known magnet or with a U, 83 quadrupole couplings lay typically 10% from the measured ones, but small ones can be far off, and in four salts with nearly degenerate d orbitals Fe's Mössbauer splittings were mostly 1.6 to 3 times too large."}, "notes": ["The gradients are for atoms at rest. Vzz is the tensor's principal value of largest size. A coupling is the size of eQVzz/h, for the isotope's tabulated quadrupole moment Q (Stone, IAEA, INDC(NDS)-0833, 2021). A site's number counts its element's sites in the structure's order.", "The gradients are those of the magnetic state, whose order, uneven filling of the orbitals or slight distortion can give a site a gradient or an asymmetry that the structure's symmetry forbids. Where it makes a site's atoms differ, the largest is given. An NQR line leaves out the hyperfine field of that order, which would split it.", "The remaining notes are on the crystal's structure and ground state.", "r²SCAN+U can choose the wrong magnetic order, or give one to a crystal that really has none."], "caution": "Some of these results are doubtful; see the notes after them.", "structure": {"cell": {"a": 5.636, "b": 16.887, "c": 3.971}, "sites": [["Ba", "4i", 0, 0.3325, 0], ["La", "2a", 0, 0, 0], ["Ti", "2c", 0.5, 0, 0.5], ["Ti", "4j", 0, 0.1663, 0.5], ["O", "2b", 0.5, 0, 0], ["O", "4f", 0.25, 0.25, 0.5], ["O", "4i", 0, 0.1593, 0], ["O", "8q", 0.2409, 0.0789, 0.5]], "relaxed_in": "r²SCAN+U (U = 1.4 eV on Ti)", "starting_structure": "a guess, made by putting other elements into another crystal's structure, and relaxing or resizing it with learned potentials"}, "values": {"sites": {"Ba": {"Vzz_1e21_V_per_m2": -2.19, "asymmetry": 0.44, "isotope": "137Ba", "quadrupole_coupling_size_MHz": 12.5, "highest_NQR_line_MHz": 6.46}, "La": {"Vzz_1e21_V_per_m2": 5.33, "asymmetry": 0.39, "Vzz_axis": "along a (towards a neighbouring O)", "isotope": "139La", "quadrupole_coupling_size_MHz": 26.6, "highest_NQR_line_MHz": 5.6}, "Ti1": {"Vzz_1e21_V_per_m2": -1.48, "asymmetry": 0.07, "isotope": "49Ti", "quadrupole_coupling_size_MHz": 8.87, "highest_NQR_line_MHz": 1.9}, "Ti2": {"Vzz_1e21_V_per_m2": 0.58, "asymmetry": 0.94, "isotope": "49Ti", "quadrupole_coupling_size_MHz": 3.45, "highest_NQR_line_MHz": 0.669}, "O1": {"Vzz_1e21_V_per_m2": -1.93, "asymmetry": 0.17, "isotope": "17O", "quadrupole_coupling_size_MHz": 1.19, "highest_NQR_line_MHz": 0.356}, "O2": {"Vzz_1e21_V_per_m2": 1.99, "asymmetry": 0.27, "isotope": "17O", "quadrupole_coupling_size_MHz": 1.23, "highest_NQR_line_MHz": 0.364}, "O3": {"Vzz_1e21_V_per_m2": -1.5, "asymmetry": 0.95, "isotope": "17O", "quadrupole_coupling_size_MHz": 0.931, "highest_NQR_line_MHz": 0.248}, "O4": {"Vzz_1e21_V_per_m2": 1.16, "asymmetry": 0.15, "isotope": "17O", "quadrupole_coupling_size_MHz": 0.716, "highest_NQR_line_MHz": 0.214}}}, "ground_state": {"method": "r²SCAN+U", "program": "dft", "energy_above_hull_meV_per_atom": 0, "magnetic_order": "ferromagnetic"}, "notes_on_the_results": {"notes": ["At Ba, Ti1, Ti2, O1, O2, O3 and O4, a coarser mesh of k-points may change the gradient by up to a quarter, or by 0.04 × 10²¹ V/m² where it is small.", "Where the asymmetry is near 1, Vzz's sign and axis say little.", "The remaining notes are on the crystal's structure and ground state.", "The electrons with a U may settle in several states, and this is the lowest that a search found in this cell.", "The ground state's Fermi level lies about 0.6 eV above a gap of about 2.5 eV, with 1 electron between them for every 15 atoms.", "The crystal comes out as a metal with its U, which suits insulators: a U favours moments, and an order of charges or orbitals that would open a gap can be missed."]}, "run_times": {"this_property": ["r²SCAN+U single point with electric field gradients, 2 runs (15 atoms, spin-polarised): 33 s (960 k-points) and 35 s (486 k-points) on 16 vCPUs (AMD EPYC)."]}}